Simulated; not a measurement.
{"material": "amorphous B₀.₉Nb₀.₁O₁.₆ on 4H-SiC", "family": "amorphous insulators on GaN and silicon carbide", "design": {"channel": "4H-SiC", "host": "B", "guest": "Nb", "share": 0.1, "nitrogen": 0}, "what": "one cell of amorphous B₀.₉Nb₀.₁O₁.₆", "formula": "Nb5B45O80", "method": "Quenched from the melt with the learned potential PET-MAD, which also gave the vibrations, and relaxed with its cell in r²SCAN (our DFT code). The gap with vibrations is from one snapshot, so its difference from the gap at rest is noisy. A gap is at Γ. It passes over one filled level for every 20 anions, and up to as many empty ones that are spread over fewer than ten atoms. The optical permittivity is from r²SCAN in VASP.", "check_against_measurements": {"summary": "Barriers for holes were compared with 18 photoemission values from three groups, mostly of simple oxides on GaN. A change of insulator within one group's values was 0.63 eV off, against 1.03 eV for predicting no change, but among the metal oxides alone it was hardly better than predicting no change. Barriers for electrons failed the same check (1.6 eV off, no better than no change), and oxynitrides, the interface's own dipole and the other properties are unchecked.", "properties": {"barrier for holes": {"bar": "missed, with an error in a change of 0.63 eV, where 0.5 was allowed and predicting no change gives 1.03", "least_change_taken_as_resolved": "0.65 eV"}}, "failed": {"barrier for electrons": "an error in a change of 1.63 eV, against a bar of 0.50 and 1.60 for predicting no change"}}, "known_limit": "Against 12 measured cases on GaN and SiC, ten of this method's conduction edges were within about 0.8 eV, as often high as low. MgO's was about 3 eV too low, and that of an oxide of Al and Ti 1.5 eV too high. So a change in the barrier for electrons between insulators was no better than predicting none.", "caveats": ["By our own rule, a cell is partly crystallised if its cations' strongest Bragg peak is over half a perfect crystal's. Glassy ones have 0.15 to 0.4 of it, and some lie between.", "The hybrid's gaps of these glasses can miss those of real films by about 2 eV either way. Silica's is 9.9 eV against a measured 8.9 (Afanas'ev and Stesmans, 2000), and MgO's barriers on GaN are 2.3 eV for holes and 0.1 for electrons, against a measured 1.2 and 2.8 (Supardan and colleagues, 2019)."], "quench_ps": 14.7, "partly_crystallised": false, "density_g_cm3": 2.01, "optical_permittivity_zz": 2.255, "gap_ev": {"r2scan": 5.304, "hse06": 6.533, "dielectric_dependent_pbe0": 9.192, "dielectric_dependent_pbe0_with_vibrations": 9.01}, "cations": {"B": {"anions_around": 3.0, "median_bond_angstrom": 1.365}, "Nb": {"anions_around": 5.6, "median_bond_angstrom": 1.946}}, "largest_force_left_ev_angstrom": 0.052, "structure_from_learned_potential": {"lattice_angstrom": [[12.29, 0.0, 0.0], [0.0, 12.29, 0.0], [0.0, 0.0, 12.29]], "sites_fractional": [["O", 0.8153, 0.6597, 0.6563], ["O", 0.8697, 0.5627, 0.3057], ["O", 0.0649, 0.7787, 0.7039], ["O", 0.1967, 0.1574, 0.3413], ["B", 0.7158, 0.6718, 0.6073], ["O", 0.1747, 0.2559, 0.9575], ["O", 0.2668, 0.7637, 0.2753], ["O", 0.9799, 0.9958, 0.5694], ["O", 0.2746, 0.7703, 0.956], ["B", 0.9365, 0.4414, 0.8282], ["O", 0.2167, 0.7011, 0.6159], ["Nb", 0.8934, 0.5283, 0.6255], ["Nb", 0.0459, 0.2252, 0.7955], ["B", 0.658, 0.4913, 0.1382], ["B", 0.7565, 0.903, 0.9842], ["B", 0.5538, 0.5752, 0.5494], ["O", 0.9704, 0.7371, 0.87], ["O", 0.3218, 0.0764, 0.6722], ["B", 0.703, 0.3184, 0.3567], ["B", 0.9587, 0.904, 0.0468], ["O", 0.1241, 0.8901, 0.2932], ["O", 0.6986, 0.7521, 0.5326], ["O", 0.9959, 0.3571, 0.8663], ["O", 0.7702, 0.402, 0.3295], ["B", 0.6617, 0.1349, 0.2795], ["B", 0.4246, 0.1102, 0.446], ["O", 0.6811, 0.9587, 0.043], ["O", 0.1824, 0.7986, 0.4495], ["O", 0.5478, 0.8619, 0.8332], ["O", 0.135, 0.0885, 0.5069], ["O", 0.4699, 0.1965, 0.7183], ["B", 0.5538, 0.9975, 0.37], ["O", 0.7261, 0.5688, 0.1779], ["O", 0.3544, 0.3181, 0.9387], ["Nb", 0.0727, 0.2667, 0.2472], ["B", 0.1853, 0.197, 0.0524], ["O", 0.8501, 0.4865, 0.4826], ["B", 0.416, 0.1301, 0.6484], ["O", 0.1331, 0.0345, 0.6871], ["O", 0.6291, 0.0828, 0.372], ["B", 0.7404, 0.0625, 0.7326], ["B", 0.1099, 0.1471, 0.419], ["O", 0.004, 0.8864, 0.1476], ["O", 0.2481, 0.3373, 0.3465], ["O", 0.5627, 0.4783, 0.1936], ["O", 0.3016, 0.6082, 0.0725], ["B", 0.8337, 0.5779, 0.2007], ["O", 0.3567, 0.7957, 0.5296], ["B", 0.4379, 0.3538, 0.0018], ["O", 0.3897, 0.5797, 0.8555], ["O", 0.995, 0.242, 0.6675], ["O", 0.5904, 0.8946, 0.3602], ["B", 0.0129, 0.6115, 0.1064], ["O", 0.7788, 0.866, 0.4015], ["B", 0.436, 0.739, 0.5832], ["O", 0.9809, 0.0959, 0.8546], ["O", 0.1969, 0.9024, 0.1108], ["B", 0.5427, 0.2751, 0.6846], ["O", 0.7018, 0.2372, 0.2809], ["O", 0.6904, 0.4312, 0.0504], ["B", 0.25, 0.765, 0.5312], ["B", 0.1483, 0.7029, 0.703], ["O", 0.8674, 0.4275, 0.7406], ["O", 0.4422, 0.7918, 0.1225], ["O", 0.8541, 0.8762, 0.0307], ["O", 0.3747, 0.2038, 0.4088], ["O", 0.2704, 0.9616, 0.9375], ["B", 0.2124, 0.9843, 0.0295], ["B", 0.9911, 0.6355, 0.9091], ["O", 0.4682, 0.643, 0.5369], ["O", 0.4114, 0.3928, 0.1026], ["B", 0.6468, 0.9078, 0.8156], ["B", 0.1065, 0.8967, 0.1851], ["O", 0.7269, 0.9091, 0.2238], ["O", 0.5198, 0.3361, 0.5951], ["O", 0.0295, 0.5577, 0.6275], ["B", 0.6482, 0.3578, 0.9786], ["Nb", 0.3095, 0.7514, 0.1232], ["O", 0.0233, 0.9507, 0.9695], ["B", 0.9985, 0.8054, 0.7879], ["B", 0.1211, 0.5126, 0.2413], ["B", 0.5761, 0.3795, 0.5096], ["O", 0.6388, 0.5931, 0.6209], ["O", 0.3582, 0.8523, 0.8028], ["O", 0.4855, 0.7781, 0.6744], ["O", 0.4466, 0.0249, 0.3781], ["Nb", 0.2649, 0.5951, 0.9136], ["O", 0.6621, 0.9821, 0.7344], ["O", 0.8258, 0.0625, 0.6626], ["O", 0.9628, 0.9126, 0.7905], ["B", 0.8779, 0.9804, 0.6082], ["B", 0.1959, 0.8168, 0.3411], ["O", 0.7349, 0.8789, 0.8788], ["B", 0.8287, 0.4846, 0.3741], ["B", 0.2463, 0.3444, 0.9418], ["O", 0.5613, 0.4858, 0.4836], ["O", 0.7345, 0.1452, 0.8067], ["O", 0.0559, 0.4228, 0.2447], ["B", 0.4625, 0.8313, 0.7687], ["O", 0.0226, 0.2052, 0.3899], ["B", 0.2797, 0.2315, 0.3647], ["O", 0.7191, 0.301, 0.915], ["O", 0.1957, 0.2527, 0.1468], ["O", 0.4617, 0.1075, 0.5492], ["O", 0.2251, 0.515, 0.2822], ["O", 0.8253, 0.8846, 0.5881], ["O", 0.199, 0.2004, 0.7563], ["O", 0.1822, 0.0859, 0.0561], ["O", 0.6381, 0.3122, 0.4464], ["B", 0.7685, 0.8357, 0.5083], ["B", 0.0776, 0.0403, 0.5903], ["B", 0.4605, 0.4384, 0.191], ["O", 0.1715, 0.6448, 0.7957], ["B", 0.3035, 0.8608, 0.8986], ["O", 0.6334, 0.2976, 0.7426], ["O", 0.9439, 0.5467, 0.8654], ["O", 0.4022, 0.44, 0.286], ["O", 0.6538, 0.0849, 0.18], ["O", 0.54, 0.3382, 0.9638], ["O", 0.9744, 0.2115, 0.1664], ["O", 0.9032, 0.6072, 0.1186], ["O", 0.0542, 0.6296, 0.0039], ["B", 0.6934, 0.2463, 0.8212], ["B", 0.6996, 0.8883, 0.3288], ["O", 0.2093, 0.4459, 0.9273], ["O", 0.0869, 0.6048, 0.1894], ["B", 0.2941, 0.4315, 0.3043], ["B", 0.9873, 0.9869, 0.8683], ["B", 0.6858, 0.9826, 0.1509], ["B", 0.221, 0.1054, 0.7058]]}, "structure_after_r2scan": {"lattice_angstrom": [[12.457, -0.259, 0.129], [-0.259, 12.038, 0.091], [0.129, 0.091, 12.296]], "sites_fractional": [["O", 0.7991, 0.6604, 0.6585], ["O", 0.867, 0.5753, 0.3025], ["O", 0.0901, 0.7791, 0.7198], ["O", 0.201, 0.1438, 0.3329], ["B", 0.7069, 0.6787, 0.6032], ["O", 0.1989, 0.2165, 0.9482], ["O", 0.2649, 0.7458, 0.2716], ["O", 0.9965, 0.9914, 0.5849], ["O", 0.258, 0.7507, 0.9512], ["B", 0.9456, 0.4346, 0.8098], ["O", 0.2176, 0.683, 0.6188], ["Nb", 0.8825, 0.5359, 0.6228], ["Nb", 0.0605, 0.224, 0.7831], ["B", 0.6607, 0.5073, 0.1335], ["B", 0.7499, 0.9015, 0.9898], ["B", 0.5334, 0.5958, 0.5526], ["O", 0.9906, 0.7317, 0.884], ["O", 0.3318, 0.0912, 0.681], ["B", 0.6693, 0.3445, 0.3491], ["B", 0.9391, 0.8867, 0.0574], ["O", 0.1062, 0.8448, 0.2938], ["O", 0.705, 0.7567, 0.5209], ["O", 0.01, 0.357, 0.8503], ["O", 0.7499, 0.4211, 0.327], ["B", 0.6346, 0.1617, 0.2645], ["B", 0.4243, 0.1139, 0.4505], ["O", 0.6897, 0.9787, 0.0406], ["O", 0.1836, 0.7703, 0.4482], ["O", 0.5401, 0.8772, 0.8407], ["O", 0.1516, 0.0819, 0.51], ["O", 0.4924, 0.1958, 0.7255], ["B", 0.5497, 0.0068, 0.3699], ["O", 0.7283, 0.5877, 0.1747], ["O", 0.3767, 0.291, 0.9435], ["Nb", 0.0647, 0.2528, 0.2483], ["B", 0.1822, 0.1734, 0.0515], ["O", 0.8309, 0.4994, 0.482], ["B", 0.4296, 0.141, 0.6532], ["O", 0.1417, 0.0598, 0.698], ["O", 0.6131, 0.1047, 0.3596], ["B", 0.7567, 0.0673, 0.7407], ["B", 0.1207, 0.1308, 0.4175], ["O", 0.9855, 0.8518, 0.1521], ["O", 0.2535, 0.3284, 0.3283], ["O", 0.5585, 0.5022, 0.1763], ["O", 0.3057, 0.5862, 0.064], ["B", 0.835, 0.5873, 0.1963], ["O", 0.3411, 0.8168, 0.5466], ["B", 0.4554, 0.3346, 0.0071], ["O", 0.3879, 0.5836, 0.8405], ["O", 0.0037, 0.2339, 0.6589], ["O", 0.5957, 0.9083, 0.3591], ["B", 0.0156, 0.5929, 0.0981], ["O", 0.7813, 0.894, 0.4004], ["B", 0.4274, 0.766, 0.5889], ["O", 0.9932, 0.0994, 0.8619], ["O", 0.1763, 0.8697, 0.1106], ["B", 0.562, 0.2838, 0.697], ["O", 0.6512, 0.2735, 0.2641], ["O", 0.7004, 0.4388, 0.0562], ["B", 0.2463, 0.7564, 0.5358], ["B", 0.1546, 0.6882, 0.7097], ["O", 0.8765, 0.4138, 0.7259], ["O", 0.4199, 0.7974, 0.1045], ["O", 0.8358, 0.8566, 0.0392], ["O", 0.372, 0.2017, 0.4066], ["O", 0.2546, 0.947, 0.9435], ["B", 0.1988, 0.9614, 0.0381], ["B", 0.0036, 0.6202, 0.9005], ["O", 0.4552, 0.6694, 0.5406], ["O", 0.425, 0.3693, 0.1083], ["B", 0.6438, 0.9144, 0.8236], ["B", 0.0874, 0.8586, 0.1872], ["O", 0.7336, 0.9485, 0.2253], ["O", 0.5346, 0.3564, 0.6175], ["O", 0.0145, 0.5786, 0.6101], ["B", 0.6631, 0.3612, 0.9852], ["Nb", 0.2966, 0.7318, 0.1172], ["O", 0.0004, 0.9548, 0.9895], ["B", 0.0212, 0.8043, 0.8021], ["B", 0.1198, 0.5029, 0.2396], ["B", 0.561, 0.3991, 0.5178], ["O", 0.619, 0.6098, 0.6212], ["O", 0.3541, 0.8506, 0.8098], ["O", 0.4846, 0.8104, 0.6725], ["O", 0.4437, 0.0197, 0.3932], ["Nb", 0.2671, 0.5727, 0.9073], ["O", 0.6718, 0.9903, 0.7435], ["O", 0.8439, 0.0606, 0.6737], ["O", 0.9858, 0.9113, 0.8028], ["B", 0.8911, 0.98, 0.615], ["B", 0.1895, 0.7872, 0.3388], ["O", 0.7241, 0.874, 0.887], ["B", 0.8153, 0.5002, 0.3728], ["B", 0.2703, 0.3111, 0.9357], ["O", 0.5293, 0.5027, 0.4905], ["O", 0.7563, 0.1541, 0.8108], ["O", 0.0515, 0.4122, 0.2528], ["B", 0.4584, 0.8468, 0.7737], ["O", 0.03, 0.18, 0.3927], ["B", 0.2824, 0.2232, 0.3541], ["O", 0.7365, 0.3082, 0.9228], ["O", 0.1738, 0.2448, 0.1348], ["O", 0.4672, 0.1266, 0.55], ["O", 0.2226, 0.511, 0.2767], ["O", 0.8333, 0.8878, 0.5842], ["O", 0.2145, 0.2349, 0.7366], ["O", 0.1745, 0.0618, 0.0768], ["O", 0.6105, 0.3349, 0.4428], ["B", 0.7739, 0.8468, 0.5026], ["B", 0.0914, 0.0449, 0.5998], ["B", 0.4641, 0.4421, 0.1835], ["O", 0.1636, 0.6157, 0.7961], ["B", 0.2914, 0.8486, 0.9012], ["O", 0.6533, 0.3044, 0.7515], ["O", 0.9474, 0.5455, 0.8396], ["O", 0.4011, 0.4542, 0.2747], ["O", 0.6397, 0.1085, 0.1669], ["O", 0.5575, 0.3334, 0.9682], ["O", 0.9561, 0.2012, 0.1813], ["O", 0.9081, 0.6007, 0.1117], ["O", 0.0578, 0.5899, 0.9942], ["B", 0.713, 0.2535, 0.8284], ["B", 0.7043, 0.9155, 0.328], ["O", 0.234, 0.4132, 0.9183], ["O", 0.089, 0.5938, 0.1803], ["B", 0.2949, 0.4312, 0.2932], ["B", 0.9907, 0.9888, 0.8824], ["B", 0.687, 0.0103, 0.1462], ["B", 0.2351, 0.1311, 0.7043]]}, "run_times": ["r²SCAN and HSE06 on the channel's crystal in our DFT code (8 atoms): 8 s on 16 vCPUs (Intel Xeon).", "melt, quench and vibrations of the glass with PET-MAD, 6 runs (130 atoms): 2,353 to 3,696 s each on 4 vCPUs (AMD EPYC).", "r²SCAN relaxation of the glass in our DFT code, 6 runs (130 atoms): 389 to 1,082 s each on 16 vCPUs (AMD EPYC, Intel Xeon).", "levels of the glass in our DFT code, once with HSE06 and twice with dielectric-dependent PBE0, 6 runs (130 atoms): 243 to 851 s each on 16 vCPUs (AMD EPYC, Intel Xeon).", "melt and quench of the insulator on the channel with PET-MAD, 10 runs (300 atoms): 945 to 2,465 s each on 16 vCPUs (AMD EPYC).", "r²SCAN relaxation of the stack in our DFT code, 10 runs (396 atoms): 237 to 550 s each on 16 vCPUs (AMD EPYC, Intel Xeon)."]}